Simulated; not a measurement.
{"formula": "Mg3AgZn8", "space_group": "R3m", "property": "electric field gradients and quadrupole couplings", "method": {"name": "r²SCAN", "program": "dft", "known_error": "In our tests on 74 crystals, 83 quadrupole couplings of various elements lay typically 10% from the measured ones, and within 25% four times in five, though small ones can be far off."}, "notes": ["The gradients are for atoms at rest. Vzz is the tensor's principal value of largest size. A coupling is the size of eQVzz/h, for the isotope's tabulated quadrupole moment Q (Stone, IAEA, INDC(NDS)-0833, 2021). A site's number counts its element's sites in the structure's order."], "caution": "Some of these results are doubtful; see the notes after them.", "values": {"sites": {"Mg1": {"Vzz_1e21_V_per_m2": -0.21, "asymmetry": 0.0, "isotope": "25Mg", "quadrupole_coupling_size_MHz": 1.01, "highest_NQR_line_MHz": 0.303}, "Mg2": {"Vzz_1e21_V_per_m2": 0.0}, "Mg3": {"Vzz_1e21_V_per_m2": 0.2, "asymmetry": 0.0, "isotope": "25Mg", "quadrupole_coupling_size_MHz": 0.976, "highest_NQR_line_MHz": 0.293}, "Ag": {"Vzz_1e21_V_per_m2": null}, "Zn1": {"Vzz_1e21_V_per_m2": -2.64, "asymmetry": 0.0, "Vzz_axis": "along c", "isotope": "67Zn", "quadrupole_coupling_size_MHz": 7.8, "highest_NQR_line_MHz": 2.34}, "Zn2": {"Vzz_1e21_V_per_m2": -1.51, "asymmetry": 0.0, "Vzz_axis": "along c", "isotope": "67Zn", "quadrupole_coupling_size_MHz": 4.44, "highest_NQR_line_MHz": 1.33}, "Zn3": {"Vzz_1e21_V_per_m2": -1.92, "asymmetry": 0.55, "Vzz_axis": "at 33° to its shortest bond (to Zn)", "isotope": "67Zn", "quadrupole_coupling_size_MHz": 5.65, "highest_NQR_line_MHz": 1.61}, "Zn4": {"Vzz_1e21_V_per_m2": -2.38, "asymmetry": 0.28, "Vzz_axis": "at 42° to its shortest bond (to Zn)", "isotope": "67Zn", "quadrupole_coupling_size_MHz": 7.02, "highest_NQR_line_MHz": 2.08}}}, "structure": {"cell": {"a": 5.109, "c": 25.036}, "sites": [["Mg", "3a", 0, 0, 0], ["Mg", "3a", 0, 0, 0.1261], ["Mg", "3a", 0, 0, 0.5038], ["Ag", "3a", 0, 0, 0.6271], ["Zn", "3a", 0, 0, 0.3141], ["Zn", "3a", 0, 0, 0.8142], ["Zn", "9b", 0.1667, 0.8333, 0.3972], ["Zn", "9b", 0.1667, 0.8333, 0.8978]], "relaxed_in": "r²SCAN", "starting_structure": "a calculated one from the Alexandria database"}, "ground_state": {"method": "r²SCAN", "program": "dft", "energy_above_hull_meV_per_atom": 2, "magnetic_order": "none"}, "notes_on_the_results": {"notes": ["In 10²¹ V/m², Vzz comes out as +0.05 (asymmetry 0.00) at Ag. That isn't given as a value, since it changes much with the k-points.", "At Zn2, a coarser mesh of k-points changes the gradient by 5%.", "At Mg2, Vzz is under 0.005 in size, and is counted as zero.", "At Mg1 and Mg3, a coarser mesh of k-points may change the gradient by up to a quarter, or by 0.04 × 10²¹ V/m² where it is small."]}, "run_times": {"this_property": ["r²SCAN single point with electric field gradients (12 atoms, 1,323 k-points): 26 s on 16 vCPUs (Intel Xeon).", "r²SCAN single point with electric field gradients (12 atoms, 500 k-points): 35 s on 4 vCPUs (AMD EPYC).", "Together these used 9.3 vCPU-minutes."]}}